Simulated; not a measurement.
{"formula": "Co2CrGa", "space_group": "Fm-3m", "property": "magnetocrystalline anisotropy and orbital moments", "method": {"name": "r²SCAN with spin–orbit coupling, by second variation with a local stand-in for r²SCAN's exchange–correlation kernel in the spins' response", "program": "dft", "known_error": "We haven't tested its orbital moments against measurements."}, "notes": ["Orbital moments are means over a site's atoms, within atomic spheres, in second variation, and positive where parallel to the atom's spin.", "The finest k-mesh has 729 points, with 39 empty bands and a smearing of 0.1 eV.", "The remaining notes are on the crystal's structure and ground state.", "r²SCAN puts the magnetic metals Cr, Fe and Co too low in energy beside many of their compounds, so one that has been made can seem unstable, most of all where that element is among its competing phases.", "r²SCAN can give a metal moments that are too large, or that the real one lacks, and can choose the wrong order."], "caution": "The crystal's structure or ground state is in some doubt; see the notes after the results.", "structure": {"cell": {"a": 5.674}, "sites": [["Co", "8c", 0.25, 0.25, 0.25], ["Cr", "4a", 0, 0, 0], ["Ga", "4b", 0.5, 0.5, 0.5]], "relaxed_in": "r²SCAN", "starting_structure": "a measured one from the Crystallography Open Database"}, "values": {"anisotropy_constant_MJ_per_m3": null, "spin_magnetisation_T": 0.79, "orbital_moments_μB": {"spins along a": {"Co": 0.014}}}, "measured": ["Measured: saturation moment per atom 0.7525 μB.", "Measured: saturation moment per atom 0.752 μB (spontaneous moment from magnetization).", "Measured: saturation moment per atom 0.752 μB (L2_1 Heusler)."], "ground_state": {"method": "r²SCAN", "program": "dft", "energy_above_hull_meV_per_atom": 35, "magnetic_order": "ferromagnetic"}, "notes_on_the_results": {"notes": ["Spin–orbit coupling is added to the collinear state by second variation. In r²SCAN the spin moments within atomic spheres are Co 0.84, Cr 1.66, Ga −0.07 μB.", "The crystal and its order are cubic, so to second order in the coupling no direction is favoured. The fourth-order constant that is left isn't calculated. In a metal it is usually some hundredths of a MJ/m³, but can be much more where an atom has a large orbital moment.", "The remaining notes are on the crystal's structure and ground state.", "Its volume ends 7% smaller than in the measured structure from which it began, which is beyond the usual error."]}, "run_times": {"this_property": ["r²SCAN single point with force-theorem magnetic anisotropy (4 atoms, 9×9×9 k-mesh, spin-polarised): 10 s on 4 vCPUs (AMD EPYC)."]}}